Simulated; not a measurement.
{"formula": "HgZnSe2", "space_group": "I-42d", "property": "point defect", "of": {"defect": "interstitial H"}, "method": {"name": "HSE06 supercell at one k-point, with the atoms held where r²SCAN+rVV10 left them after a search in PBEsol, and corrected for its size", "program": "VASP 6.6.1, with our DFT code for the band gap and the permittivities, and pydefect 0.10.1 for the correction", "known_error": "Hydrogen's levels were 0.09 eV from measured ones on average in eight semiconductors."}, "notes": ["Only its likeliest places were calculated, so a lower one may have been missed. Only the nearest neighbours are listed, so longer bonds may be left out.", "A shallow level's depth isn't the hybrid's own, since the model takes its mass and permittivity from the study in r²SCAN."], "caution": "Some of these results are doubtful; see the notes after them.", "structure": {"cell": {"a": 5.914, "c": 11.631}, "sites": [["Hg", "4a", 0, 0, 0], ["Zn", "4b", 0, 0, 0.5], ["Se", "8d", 0.2815, 0.25, 0.125]], "relaxed_in": "r²SCAN+rVV10", "starting_structure": "a calculated one from the Alexandria database"}, "values": {"host_band_gap_eV": 1.0, "stable_charges": [1, 0], "transition_levels": [{"charges": "+1/0", "above_valence_band_eV": 1.0, "below_conduction_band_eV": 0.0, "kind": "shallow donor"}]}, "ground_state": {"method": "r²SCAN+rVV10", "program": "our DFT code", "energy_above_hull_meV_per_atom": 17, "magnetic_order": "none"}, "notes_on_the_results": {"notes": ["Charges from +1 to −1 were calculated, in a supercell of 48 atoms whose images lie 11.0 Å apart. There, at one mean-value k-point, away from Γ, VASP relaxed ten defect structures with PBEsol, and then, with r²SCAN+rVV10, the best at each charge that the defect held. A relaxation stops, often at its first step in the second functional, once it is predicted to gain under 4 meV more in the first or 8 meV in the second, and that gain is counted. One that runs out of steps may have up to 50 meV left. The size correction (after Kumagai and Oba) uses a static permittivity of 14.5 to 17.3 by axis, from our DFT code's perturbation theory with r²SCAN. That functional gives this crystal a direct gap of only 0.48 eV, so the permittivity is a rough one, from a coarse k-mesh that avoids the points of high symmetry.", "VASP then ran HSE06 on two of the defect's structures and on the perfect cell, with the atoms held. Those are the states that were stable in r²SCAN or might become so, and the hybrid hasn't tested any other charge. The valence-band top is the perfect cell's highest level, moved by r²SCAN's step from its k-point to the true top, and the gap of 1.0 eV is HSE06's by our DFT code. These values leave out spin–orbit coupling, which narrows the ground state's gap by 0.08 eV.", "As the Fermi level rises through the gap, the defect's charge goes from +1 to 0. (+1/0) is shallow: no deeper state of its electron was found, and a hydrogen-like model with a calculated band mass of 0.076 free-electron masses binds it by under 0.01 eV. No negative state was found to be stable in the gap.", "Counting from the valence-band top, the study from r²SCAN+rVV10's energies, in the same gap, has (+1/0) shallow, under 0.01 eV from the conduction-band bottom by a hydrogen-like model.", "At a charge of +1, it has 1 Se at 1.49 Å, and one Hg atom has moved 0.8 Å away from it.", "In HSE06 some of the charge is in a band at a charge of 0, so that state is left out.", "These further numbers aren't settled. A state at a charge of 0 isn't counted, since some of the charge is in a band. If it is counted, then by HSE06's own states, at +1 and 0, (+1/0) lies 1.03 eV inside the conduction band. The energy of so spread an electron depends on the cell. At its one k-point, the perfect crystal's lowest empty level lies 1.27 eV above the conduction-band bottom, and the electron gains up to 0.11 eV by exchange with itself.", "The remaining notes are on the crystal's structure and ground state.", "Only estimates put some other structures of this formula higher, so one may still be lower. They rest partly on a stored DFT result in our DFT code's r²SCAN, shifted by a fit to the scale of our DFT code's r²SCAN+rVV10, and partly on a structure that a learned potential relaxed, and DFT didn't.", "In r²SCAN+rVV10, a gap as narrow as this crystal's is often half the real one, or less."]}, "run_times": {"this_property": ["Our DFT code, r²SCAN single point, 2 runs (8 atoms): 8 s (75 k-points) and 15 s (200 k-points) on 4 vCPUs (AMD EPYC).", "Our DFT code, r²SCAN single point with band energies, 2 runs (8 atoms, 147 k-points): 8 s (bands at 3 k-points) and 23 s (bands at 70 k-points) on 4 vCPUs (AMD EPYC).", "Our DFT code, HSE06 single point (8 atoms, 75 k-points): 44 s on 16 vCPUs (Intel Xeon).", "Our DFT code, r²SCAN single point with band energies (8 atoms, 5×5×5 k-mesh, bands at 4 k-points): 14 s on 4 vCPUs (Intel Xeon).", "Our DFT code, r²SCAN DFPT permittivity and Born charges with their ground state (8 atoms, 75 k-points): 23 min on 4 vCPUs (Intel Xeon).", "Our DFT code, r²SCAN DFPT Γ-point phonons with their ground state (8 atoms, 75 k-points): 12 min on 16 vCPUs (Intel Xeon).", "pydefect, finite-size charge corrections, 11 runs: 2 to 3 s each on 4 vCPUs (AMD EPYC), summing to 25 s.", "Its runs, timed or not, include those on the perfect crystal, and the semilocal search for the defect's structures."]}}